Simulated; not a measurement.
{"step": "MoO(OH)Cl2* → MoO(OH)Cl* + Cl*", "face": "β-Mo₂N(001)", "about": "Part of a network of reactions for the thermal atomic layer deposition of Mo2N on itself. The slab was cut from the crystal at rev-vdW-DF2's lattice (a = 4.244, c = 7.987 Å), and is 10.3 Å thick, with its lowest 67% of atoms held and Mo and N outermost. In rev-vdW-DF2 it had the lowest surface energy of 12 endings with the film's own formula, of 8 low-index faces that aren't polar, each in its smallest cell. In rev-vdW-DF2's tests of this slab with Cl, CO and an adatom, a finer k-mesh than the energies' moved an energy of adsorption by up to 0.03 eV (1.3%), a wider cell (where the site was the same) by 0.01 eV (0.4%), and more held layers by 0.01 eV (0.6%), where the percentages are of those energies' mean size. In rev-vdW-DF2 3.5% of the bulk crystal's phonon modes are imaginary, down to 125i cm⁻¹, so it may distort, though this slab didn't. By that functional's static energies this ending would take up more N wherever the film is stable, so a lone fragment here binds to a face that would probably be partly covered. Vibrations are taken on a rigid slab, so by the reduced mass the stretch of a bond to one of its N, other than H's, can be a quarter or more too low. The film is taken to be this form of the crystal, though it may grow in another, or be amorphous.", "method": "Plane-wave PAW DFT in our DFT code. rev-vdW-DF2 made the structures and vibrations, from starts that learned potentials proposed, and r²SCAN+rVV10, optB88-vdW and RPBE are single points on those structures. optB88-vdW is close kin to rev-vdW-DF2, so their agreement shows little, and RPBE has no dispersion, so it binds large fragments too weakly. A star marks what is adsorbed. Each fragment is alone in its cell on a clean face, where a film that grows is crowded and rough. Energies are electronic, with no zero-point energy unless they say so. The slab is Mo72N36, with its lowest 72 atoms held, in a cell of 1.08 nm² by 25 Å, with a dipole correction. Its k-mesh is 2×2 shifted for structures and 3×3 shifted for energies, which are extrapolated from a Gaussian smearing of 0.2 eV. Each energy had a search for lower electronic states. rev-vdW-DF2's also tested for a magnet, and the other methods have spin only where it found one. Wavenumbers are with the slab held still, so by the reduced mass the stretch of a bond to one of its atoms is too low, by up to about half where that atom is much the lighter. Reactants and products are each at their lowest found, and apart, from runs that aren't among those timed here. Atoms count as bonded within 1.22 times the sum of their covalent radii plus 0.1 Å, and hollows of different stacking aren't told apart.", "search": "The learned potential PET-MAD began 18 scans and 40 guesses with the bonds half made, and refined the lowest, which it also tried at 24 other places. Another learned potential climbed from 32 copies of the lowest tops. DFT tried 4 of the lowest paths, and a lower one may exist. Moves between sites and conformers are taken to be faster than the step. One calculator jumped between all these structures, which is the likely cause of any warning on its trajectory's energy.", "known_errors": ["Against 15 barriers of small molecules on Ru, Rh, Ir and NiAl, derived from measurements (three are those of functionals that match molecular beams, one of them RPBE), the mean absolute error was 0.41 eV (46% of the mean size) in rev-vdW-DF2, 0.50 (55%) in r²SCAN+rVV10, 0.35 (39%) in optB88-vdW and 0.16 (18%) in RPBE. On average rev-vdW-DF2 put the 7 from the gas 0.56 eV (77%) too low, the 5 splittings on the surface 0.29 eV (31%) too low and the 3 recombinations 0.28 eV (22%) too high. In rev-vdW-DF2, 29 differences between them of over 0.2 eV (0.87 on average) were 58% off, and 86% had the right sign. So rev-vdW-DF2 missed our pass mark (0.2 eV and 25%, with differences under 50% off and 85% right in sign). RPBE met it. Trends between faces are barely tested. No measured case had a halogen, a precursor or a large ligand, or was on Mo or a silicide.", "In all 26 whole reactions that were checked against tabulated enthalpies (of metal halides, carbonyls and RuO₄), all four methods put the way from the gaseous precursor to the film too far uphill, by a mean 1.6 to 1.9 eV a molecule (47% to 57% of the mean size). Their spread doesn't show this error, and how it's shared among the steps is unknown.", "A random 162 steps were searched again on PET-MAD alone, about three times as hard and from another seed. In rev-vdW-DF2 its top was over 0.1 eV lower (about 14% of a typical barrier) in 24, and that much higher in 11. Only 10 of the lower ones were converged saddles that lead to the products, and those were at most 0.5 eV lower.", "As a test of the program alone, VASP made r²SCAN+rVV10 single points on the same structures for 1099 steps of smaller fragments without spin. Its barriers differed from our DFT code's by a mean 0.004 eV (0.6% of their mean size), and by at most 0.03."], "outcome": "The top is a saddle that was converged on DFT's forces, with a negative curvature along its mode. DFT relaxations from its two sides gave the structures before and after it. Those could stop at 0.05 eV/Å, so either may be a shelf and no true minimum.", "top_above_the_reactants_eV": {"rev-vdW-DF2": 0.55, "r²SCAN+rVV10": 0.52, "optB88-vdW": 0.54, "RPBE": 0.56, "range": "0.04 eV, 7% of their mean size (0.03 eV without RPBE)"}, "reaction_energy_eV": {"rev-vdW-DF2": 0.18, "r²SCAN+rVV10": 0.13, "optB88-vdW": 0.17, "RPBE": 0.2, "range": "0.07 eV, 41% of their mean size (0.05 eV without RPBE)", "signs": "agree"}, "rates": {"about": "By transition-state theory, at kT/h over the highest in free energy of the top and the two sides, with no tunnelling, diffusion or count of equivalent paths. Where two fragments meet, a constant is per site, and is to be multiplied by both coverages. The adsorbate's atoms vibrate harmonically on a rigid slab, with imaginary modes and those under 50 cm⁻¹ raised to that, which understates the entropy of what is loosely bound.", "°C": [200, 300, 400], "forward": {"rev-vdW-DF2_zero_point_change_to_the_top_eV": -0.03, "rev-vdW-DF2_prefactor_over_the_top_at_300_°C_per_s": "1.4e+13", "log10_rate_constant_per_s": {"rev-vdW-DF2": [7.6, 8.6, 9.3], "r²SCAN+rVV10": [7.9, 8.8, 9.5], "optB88-vdW": [7.7, 8.7, 9.4], "RPBE": [7.5, 8.5, 9.2], "range": [0.4, 0.3, 0.3], "range_without_RPBE": [0.3, 0.2, 0.2]}}, "backward": {"rev-vdW-DF2_zero_point_change_to_the_top_eV": 0.0, "rev-vdW-DF2_prefactor_over_the_top_at_300_°C_per_s": "1.4e+12", "log10_rate_constant_per_s": {"rev-vdW-DF2": [8.2, 8.9, 9.4], "r²SCAN+rVV10": [8.0, 8.7, 9.2], "optB88-vdW": [8.2, 8.9, 9.4], "RPBE": [8.3, 9.0, 9.4], "range": [0.3, 0.3, 0.2], "range_without_RPBE": [0.2, 0.2, 0.2]}}}, "in_rev-vdW-DF2": {"apart": {"MoO(OH)Cl2*": "Mo to 4 Mo; Cl to 1 Mo (×2); O to 1 Mo (×2)", "MoO(OH)Cl*": "Mo to 4 Mo; Cl to 1 Mo; O to 1 Mo (×2)", "Cl*": "Cl to 2 Mo"}, "along_the_path": {"before": {"eV_against_the_top_on_the_structures_mesh": -0.37, "parting_Mo1–Cl3_Å": 2.42, "bonded": "Mo to 4 Mo; Cl to 1 Mo (×2); O to 1 Mo (×2)"}, "top": {"eV_against_the_top_on_the_structures_mesh": 0.0, "parting_Mo1–Cl3_Å": 3.15, "bonded": "Mo to 4 Mo; Cl to 1 Mo (×2); O to 1 Mo (×2)"}, "after": {"eV_against_the_top_on_the_structures_mesh": -0.33, "parting_Mo1–Cl3_Å": 4.91, "bonded": "Mo to 4 Mo; Cl to 1 Mo; Cl to 2 Mo; O to 1 Mo (×2)"}}, "at_the_top": {"bonds_to_the_slab_Å": {"Mo1–Mo(s)": [2.65, 2.69, 2.74, 2.85], "Cl2–Mo(s)": [2.51], "Cl3–Mo(s)": [2.45], "O4–Mo(s)": [2.12], "O6–Mo(s)": [2.02]}, "own_bonds_Å": {"Mo1–Cl2": 2.51, "Mo1–O4": 2.08, "O4–H5": 0.97, "Mo1–O6": 1.82}, "bader_charge_e": -1.48, "bader_charges_e": {"Mo1": 1.22, "Cl2": -0.58, "Cl3": -0.6, "O4": -1.14, "H5": 0.56, "O6": -0.93}, "work_function_eV": {"clean": 4.15, "with_it": 4.56}, "d_band_centre_of_the_bonded_atoms_when_clean_eV": -0.3, "largest_move_of_a_slab_atom_Å": 0.18, "wavenumbers_cm-1": "95i 75 92 102 127 165 168 213 247 253 253 357 407 452 555 720 752 3627", "structure_Å": "Mo1 0.00 0.00 1.52; Cl2 -1.49 1.86 2.31; Cl3 2.15 -2.24 2.01; O4 1.55 1.35 1.84; H5 1.33 2.16 2.35; O6 -1.22 -1.33 1.71; Mo(s) -1.39 -1.43 -0.30; Mo(s) 1.59 1.56 -0.26; Mo(s) -1.35 1.53 -0.18; Mo(s) 1.61 -1.38 -0.21"}}, "run_times": ["a search for a fragment's poses with the learned potential PET-MAD (114 atoms): 1,601 s on 16 vCPUs (AMD EPYC).", "a search for a step's saddles with the learned potential PET-MAD (114 atoms): 994 s on 16 vCPUs (AMD EPYC).", "rev-vdW-DF2 search for a saddle and its ends in our DFT code, with the learned potential PET-MAD choosing the steps, 2 runs (114 atoms): 922 to 1,297 s each on 16 vCPUs (AMD EPYC).", "rev-vdW-DF2 relaxation of a slab in our DFT code (108 atoms): 56 s on 16 vCPUs (AMD EPYC).", "rev-vdW-DF2 single point on a slab in our DFT code, with a search for lower electronic states, 3 runs (108 to 114 atoms): 35 to 2,269 s each on 16 vCPUs (AMD EPYC, Intel Xeon).", "r²SCAN+rVV10 single point on a slab in our DFT code, with a search for lower electronic states, 2 runs (108 to 114 atoms): 332 to 458 s each on 16 vCPUs (Intel Xeon).", "optB88-vdW single point on a slab in our DFT code, with a search for lower electronic states, 2 runs (108 to 114 atoms): 106 to 247 s each on 16 vCPUs (AMD EPYC, Intel Xeon).", "RPBE single point on a slab in our DFT code, with a search for lower electronic states, 2 runs (108 to 114 atoms): 87 to 180 s each on 16 vCPUs (AMD EPYC, Intel Xeon).", "searches for saddles and their ends with a learned potential, and not DFT (114 atoms): 24 s on one shared H100.", "rev-vdW-DF2 force constants of an adsorbate by finite differences in our DFT code (114 atoms): 1,262 s on 16 vCPUs (Intel Xeon)."]}